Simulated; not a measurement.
{"formula": "BiCu2O4", "space_group": "Fddd", "property": "magnetic moments under pressure", "method": {"name": "r²SCAN, from cells of slightly less and more volume with the shape and atoms relaxed, at 0 K", "program": "dft", "known_error": "In our tests of r²SCAN on three strongly magnetic metals, the net moment's fall with pressure was within 12% of the measured one in two of them, but three times too small in YFe₂, and in 29 crystals whose d ln m/d ln V was 1 or more, another meta-GGA found no magnetic order in half, and typically differed by a factor of two in the rest."}, "notes": ["The values leave out spin–orbit coupling.", "The remaining notes are on the crystal's structure and ground state.", "r²SCAN binds monovalent Cu in oxides too weakly against divalent Cu and the metal, by about 0.1 eV for each Cu atom in our test against measurement. So it makes Cu₂O unstable against CuO and Cu, though the real one is stable.", "Without a U, r²SCAN can turn an insulating oxide or halide with moments into a metal.", "r²SCAN can give a metal moments that are too large, or that the real one lacks, and can choose the wrong order."], "caution": "Some of these results are doubtful; see the notes after them.", "values": {"log_moment_slope_with_log_volume": -0.2, "hydrostatic_bulk_modulus_GPa": 78.9}, "structure": {"origin_choice": 2, "cell": {"a": 6.528, "b": 9.162, "c": 11.674}, "sites": [["Bi", "8a", 0.125, 0.125, 0.125], ["Cu", "16d", 0.5, 0.5, 0.5], ["O", "32h", 0.0339, 0.2969, 0.989]], "relaxed_in": "r²SCAN", "starting_structure": "a calculated one from the Alexandria database"}, "ground_state": {"method": "r²SCAN", "program": "dft", "energy_above_hull_meV_per_atom": 107, "magnetic_order": "ferromagnetic", "kind_of_order_is_decided_in_this_method": false}, "notes_on_the_results": {"notes": ["With 2% less and more volume (steps of 0.02 in ln V), and the shape and atoms relaxed, in the same magnetic order, the pressure changes by +1.68 and −1.47 GPa, which is a bulk modulus of 78.9 GPa. Each 1% of volume changes a by 0.24%, b by −0.01% and c by 0.77%.", "The integral of the spin density's size, which is 0.16 μB per atom, changes by +0.50% when squeezed and by −0.31% when stretched, so d ln m/d ln V is −0.20. The net moment doesn't change.", "Its elastic constants didn't settle whether the structure is mechanically stable, and these results are for it with its symmetry kept.", "The remaining notes are on the crystal's structure and ground state.", "The crystal lies 107 meV per atom above another structure of this formula, one from our own calculations in space group I4_1/a.", "The magnetic order is undecided, since the lowest states are too close to rank with confidence."]}, "run_times": {"this_property": ["r²SCAN relaxation in a fixed cell, 8 runs (14 atoms, 576 k-points, spin-polarised): from 22 s (1 step) to 47 s (4 steps) on 16 vCPUs (AMD EPYC), summing to 4.7 min."]}}